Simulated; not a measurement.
{"formula": "La3Ag3Au", "space_group": "Imm2", "property": "Mössbauer parameters", "of": {"nucleus": "197Au"}, "method": {"name": "r²SCAN", "program": "our DFT code", "known_error": "Those of linear gold(I) were 11 to 38% too small, and those of square-planar gold(III) up to 1.9 mm/s off, most of all where the measured one is near zero. These runs use our DFT code's usual PAW data, as the ground state did."}, "notes": ["The hyperfine field rests on the calculated magnetic order, leaves out its orbital and dipolar parts, which can be as large, and isn't given as a value. It has hardly been tested at this nucleus, and may be several times off.", "Spin–orbit coupling is left out, which can move the gradients at and beside Au. In our tests it moved some heavy elements' by next to nothing, and Bi's in Bi₂Se₃ by over half.", "The gradients are those of the magnetic state, whose order, uneven filling of the orbitals or slight distortion can give a site a gradient or an asymmetry that the structure's symmetry forbids.", "The line was fitted to shifts from −1.47 to +2.45 mm/s, so one outside that range may be further off."], "caution": "The crystal's structure or ground state is in some doubt; see the notes after the results.", "values": {"sites": {"Au": {"isomer_shift_mm_per_s": null, "quadrupole_splitting_mm_per_s": 2.93, "Vzz_1e21_V_per_m2": 27.6, "asymmetry": 0.13, "Vzz_axis": "along a", "contact_hyperfine_field_T": null}}}, "structure": {"cell": {"a": 3.893, "b": 4.686, "c": 20.747}, "sites": [["La", "2a", 0, 0, 0], ["La", "2a", 0, 0, 0.3746], ["La", "2b", 0, 0.5, 0.1805], ["Ag", "2a", 0, 0, 0.5425], ["Ag", "2a", 0, 0, 0.8259], ["Ag", "2b", 0, 0.5, 0.7518], ["Au", "2b", 0, 0.5, 0.6199]], "relaxed_in": "r²SCAN", "starting_structure": "a calculated one from the Alexandria database"}, "ground_state": {"method": "r²SCAN", "program": "our DFT code", "energy_above_hull_meV_per_atom": 48, "magnetic_order": "ferromagnetic", "kind_of_order_is_decided_in_this_method": false}, "repeats": [{"of": "a Mössbauer calculation", "report": ["Where the record gives no value, any figure that this repeat has for it isn't a value either.", "Mössbauer parameters of ¹⁹⁷Au, by VASP in r²SCAN, for the crystal at rest. Every atom is held where it was in our DFT code's calculation of the quadrupole splitting.", "Au: quadrupole splitting +3.05 mm/s, from Vzz = +28.7 along a and η = 0.12.", "The isomer shift isn't repeated, since VASP gives no density at a nucleus.", "Vzz is in 10²¹ V/m², and the splitting is for Q = +547 mb.", "Spin–orbit coupling is left out, which can move the gradients at and beside Au.", "The number of sites follows from the structure, which the repeat holds, so it isn't checked.", "In our repeats of about 150 crystals, VASP's gradients of over 10²¹ V/m² at Os to Hg differed in size from those of our DFT code by a median 19%, and were the larger four times in five."]}], "notes_on_the_results": {"notes": ["The parameters are for atoms at rest. Velocities are for the γ ray of 77.3 keV. The splitting has the sign of eQVzz, for the ground level's tabulated quadrupole moment Q of +547 mb (Stone, IAEA, INDC(NDS)-0833, 2021).", "At Au the isomer shift comes out as +6.18 mm/s.", "At Au the calculation gives a contact hyperfine field of +0.8 T, counted as positive along the crystal's net spin moment.", "By Löwdin's projections in our DFT code, Au's d orbitals hold 9.62 electrons, and dxy + dx²−y² − (dxz + dyz)/2 − dz² is −0.01, with z along the axis of Vzz. These counts move charge from anions to cations, so they compare only between sites with like neighbours, and to about 0.03 electron. A positive imbalance makes Vzz more positive, but uneven p orbitals, which aren't counted, often outweigh it.", "The isomer shift is against a source in Pt, from the density at the nucleus by a straight line that is fitted to the measured shifts of 12 sites. It misses those by nearly a fifth of their range, so the shift isn't given as a value.", "The remaining notes are on the crystal's structure and ground state.", "The magnetic order is undecided, since a rougher run with opposed spins, which are slight within the atomic spheres, ended near or below parallel spins and wasn't followed up. DFT often gives a metal weak moments that the real one lacks, so this one's may not be real."]}, "run_times": {"this_property": ["Our DFT code, r²SCAN single point with electric field gradients (7 atoms, 2,160 k-points, spin-polarised): 3.1 min on 16 vCPUs (Intel Xeon).", "Our DFT code, r²SCAN single point with electric field gradients on a coarser k-mesh as a check (7 atoms, 1,024 k-points, spin-polarised): 4.9 min on 16 vCPUs (Intel Xeon).", "Our DFT code, r²SCAN single point (7 atoms, 480 k-points, spin-polarised): 51 s on 16 vCPUs (AMD EPYC).", "Together these used 2.3 vCPU-hours."]}}